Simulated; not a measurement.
{"formula": "Tl2PoBr6", "space_group": "P2_1/c", "property": "orbital make-up of the electronic states", "method": {"name": "r²SCAN+rVV10, with Löwdin's projections of the states", "program": "our DFT code", "known_error": "In our tests on 61 crystals, our DFT code and VASP agreed within 0.05 eV on a centre and 1 point on a share nine times in ten, but another choice of orbitals often changes a share by 10 to 60% of itself, and typically moves a centre by 0.1 eV, or by 0.3 for an early metal's d and 0.7 for a metal's p."}, "notes": ["Our DFT code projects the states on free atoms' orbitals, made orthogonal by Löwdin's method, and our own script averages over energy, so counts and shares are approximate.", "A shell's centre is the mean energy of the middle 80% of its filled states, over all its element's atoms, and its marks are the means around their 10% and 90% points. Its count includes its share of the bonds, so a formally empty shell has one too.", "Energies are from the valence-band top, and states are counted down to −17 eV. A shell may have gaps between its marks, so its centre is a mean and needn't be a level. Weight in a distant band can pull a mark far out, and the centre too.", "The shares of the highest filled and the lowest empty state are means over any states that are degenerate with them. Those within 0.3 eV can differ, since a flatter band nearby can outweigh that state.", "The rest of the states lies in shells that aren't named, such as most elements' outer s, or in no orbital, as between the atoms.", "These states are calculated without spin–orbit coupling, which would split Br 4p, Po 6p and Tl 6p.", "The remaining notes are on the crystal's structure and ground state.", "Nearly all the compounds of Po from which the hull is built are copies of like elements' compounds, so a missing competing phase is likelier than usual.", "Without spin–orbit coupling, the gap in r²SCAN+rVV10 of a compound of Pb, Bi or Po can be far wider than the real one, as it is in PbTe and Bi₂Te₃.", "With spin–orbit coupling a gap in r²SCAN+rVV10 is usually too narrow, so it needn't be nearer the real one than the gap without."], "structure": {"cell": {"a": 7.338, "b": 7.716, "c": 12.879, "beta": 123.98}, "sites": [["Tl", "4e", 0.2768, 0.0743, 0.7519], ["Po", "2a", 0, 0, 0], ["Br", "4e", 0.1813, 0.0035, 0.255], ["Br", "4e", 0.2325, 0.6991, 0.0319], ["Br", "4e", 0.3448, 0.202, 0.0376]], "relaxed_in": "r²SCAN+rVV10", "starting_structure": "a guess, made by putting other elements into another crystal's structure, with its cell estimated from like compounds, by learned potentials and a fit to DFT's volumes"}, "values": {"filled_shells": {"Tl 6s": {"electrons_per_atom": 2.0, "centre_eV": -3.22, "lower_mark_eV": -4.4, "upper_mark_eV": -0.3}, "Tl 6p": {"electrons_per_atom": 0.8, "centre_eV": null, "lower_mark_eV": null, "upper_mark_eV": -1.1}, "Po 6p": {"electrons_per_atom": 2.7, "centre_eV": null, "lower_mark_eV": null, "upper_mark_eV": -3.4}, "Br 4p": {"electrons_per_atom": 5.3, "centre_eV": -1.5, "lower_mark_eV": -3.8, "upper_mark_eV": -0.5}}, "shares_within_0.3_eV_of_the_valence_band_top_percent": {"Br 4p": 81, "Tl 6s": 15, "the rest": 3}, "shares_within_0.3_eV_of_the_conduction_band_bottom_percent": {"Po 6p": 51, "Br 4p": 37, "Tl 6p": 4, "the rest": 8}, "shares_of_the_highest_filled_state_percent": {"Br 4p": 77, "Tl 6s": 21, "the rest": 1}, "shares_of_the_lowest_empty_state_percent": {"Po 6p": 51, "Br 4p": 35, "Tl 6p": 5, "the rest": 9}}, "ground_state": {"method": "r²SCAN+rVV10", "program": "our DFT code", "energy_above_hull_meV_per_atom": 0, "magnetic_order": "none"}, "notes_on_the_results": {"notes": ["Part of Tl 6p lies far down, among the s bands, which pull its lower mark down to −14.4 eV, and can pull its centre too, which comes out at −4.14 eV, so neither is given as a value.", "Part of Po 6p lies far down, among the s bands, which pull its lower mark down to −11.6 eV, and can pull its centre too, which comes out at −4.56 eV, so neither is given as a value."]}, "run_times": {"this_property": ["Our DFT code, r²SCAN+rVV10 single point with density of states (18 atoms, 48 k-points, 336-point k-mesh for the density of states): 84 s on 16 vCPUs (Intel Xeon)."]}}